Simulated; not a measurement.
{"subject": "Diffusion of Mg in place of Si, with one Si vacancy, along the Σ11 (113)[1-10] symmetric tilt boundary of CoSi2 (fluorite)", "series": ["Vacancies, alone or with a guest, diffusing along the Σ11 (113)[1-10] symmetric tilt boundary of CoSi2 (fluorite), in which the moving element changes", "Diffusion of Mg in place of Si, with one Si vacancy, along grain boundaries of CoSi2 (fluorite), in which the boundary changes"], "method": "Plane-wave PAW r²SCAN, at a cutoff of 510 eV, with no spin–orbit coupling, zero-point energy, tunnelling or entropy. The periodic cell has 180 sites and one defect, 8.4 Å from its images. Its size is fixed, as are the atoms at its second boundary, 12.1 Å away. The perfect crystal's cell has 96 sites, and meshes that are about as dense. A learned potential proposed the defect's forms and the hops between them, some of several atoms at once, within about 4.5 Å of the boundary. An optimiser of ours then relaxed on r²SCAN's forces the forms that might be lowest, and the forms and saddles of the lowest routes, aiming at 0.03 eV/Å, on 4 k-points and with a Gaussian smearing of 0.25 eV. Those runs had no spin. It passed by those of the host's hops that the potential, corrected by the case's DFT results, put about 0.3 eV or more under their route's top. Hops in which atoms pass from site to site in a ring round the cell, or that take an antisite about half its width from the rest of the defect, were left out. Each relaxed hop was traced from end to end, in steps that move no atom by more than about 1 Å, so a short one may have no points but its ends and its top. No frequencies were calculated. Each energy is a single point on 25 k-points, with a search for lower electronic states, extrapolated from a smearing of 0.15 eV. There the program solves a few k-points and interpolates to the rest, and the search's trials take a coarser mesh. The other methods are such single points on r²SCAN's deciding structures, on 25 k-points, scaled to their own volume of CoSi2: PBEsol (390 eV, lengths × 0.9993) and RPBE (390 eV, lengths × 1.0144). Lengths, charges and moments are r²SCAN's. A route is a chain of hops that carries Mg on without end, at least partly along the named direction, and its migration barrier is its highest point over that defect's lowest form. A guest and its vacancy or extra atom travel together, within about half the cell's width, so routes on which they part are left out. Of the host's atoms only Si was sent from site to site, so forms and routes with antisites weren't sought, though any that turned up count. They could raise or lower the barrier. Each migration barrier counts from the lowest state in its own cell, so where the boundary binds the mover it can have a higher one than the crystal and still carry more.", "known_errors": "In random cases without a gap, a second search, twice as hard and on another potential, changed the easiest direction's value by 0.03 eV on average (2% of the mean value), and by over 0.1 eV in 4 of 32, and the other direction's by 0.02 eV on average (1% of the mean value), and by over 0.1 eV in 3 of 32. In tests, mostly of metals' grain boundaries, a new search in a cell of about twice the area changed the easiest direction's value by 0.15 eV on average (8% of the mean value), and by over 0.1 eV in 7 of 12, and the other direction's by 0.13 eV on average (6% of the mean value), and by over 0.1 eV in 3 of 11. One ordered boundary or interface at 0 K isn't a real one, which is more disordered and has many routes. ", "lab_check": "Too few measurements could be compared to pass or fail our migration barriers in conducting compounds. The mean error of r²SCAN was 1.56 eV for 3 loosely measured activation energies of guests in films of TiN (205% of their size, with all of ours too high). Such measurements disagree widely, and a film may have open gaps between its grains.", "clean_boundary": {"method": "r²SCAN", "crystal": "fluorite", "sigma": 11, "disorientation_deg": 50.48, "energy_J_m2": 1.024, "excess_volume_A": 0.06, "roomiest_hole_radius_A": 2.29, "roomiest_hole_radius_in_the_bulk_A": 2.3, "repeat_in_coincidence_cells": 2, "found_by": "A search of 2,272 trials on interatomic potentials, ranked by the learned PET-MAD, varied the grains' slide, the boundary's number of atoms and its repeat, at the crystal's composition. r²SCAN relaxed the lowest candidates, and this is the lowest of those that ended soundly, or the simplest that ties with it."}, "doubts": ["At the boundary a lone Si vacancy's lowest form has antisites in r²SCAN. Those weren't sought systematically beside the guest, so the pair may be only metastable, and its values don't compare with that vacancy's."], "in_the_perfect_crystal": [{"defect": "Mg in place of Si, with one Si vacancy", "searched": {"PET-MAD": {"starts": 109, "forms": 22, "paths": 74}, "r²SCAN": {"forms": 10, "paths": 6, "further_tops_looked_at": 2}}, "forms": [{"form": "A", "Mg": {"neighbours_A": {"Co": [2.46, 2.95, 3.1, 3.1, 3.14, 3.14], "Si": [2.75, 2.75, 2.76, 2.77]}, "next_atom_beyond_those_A": 3.31, "Voronoi_volume_A3": 18.5, "from_the_nearest_Si_site_A": 1.41, "Bader_charge_e": 1.6}, "emptiest_Si_site_before_it_was_emptied": {"neighbours_A": {"Co": [2.3, 2.3, 2.3, 2.3], "Si": [2.66, 2.66, 2.66, 2.66, 2.66, 2.66]}, "next_atom_beyond_those_A": 3.76, "Voronoi_volume_A3": 13.5}, "nearest_atom_to_that_site_now_A": 1.42, "Mg_to_that_A": 1.42, "host_atoms_well_off_their_sites": 1, "over_the_lowest_form_eV": {"r²SCAN": 0.0}}, {"form": "B", "Mg": {"neighbours_A": {"Si": [2.95, 2.95, 2.95, 2.95, 2.99, 2.99, 2.99, 3.0], "Co": [3.03, 3.04, 3.16, 3.16, 3.26, 3.27]}, "next_atom_beyond_those_A": 3.94, "Voronoi_volume_A3": 20.0, "from_the_nearest_Si_site_A": 1.28, "Bader_charge_e": 1.63}, "emptiest_Si_site_before_it_was_emptied": {"neighbours_A": {"Co": [2.3, 2.3, 2.3, 2.3], "Si": [2.66, 2.66, 2.66, 2.66, 2.66, 2.66]}, "next_atom_beyond_those_A": 3.76, "Voronoi_volume_A3": 13.5}, "nearest_atom_to_that_site_now_A": 1.38, "Mg_to_that_A": 1.38, "host_atoms_well_off_their_sites": 2, "over_the_lowest_form_eV": {"r²SCAN": 0.02}}, {"form": "C", "Mg": {"neighbours_A": {"Co": [2.48, 2.48, 2.49], "Si": [2.62, 2.64, 2.66, 2.83, 2.85, 2.85]}, "next_atom_beyond_those_A": 3.38, "Voronoi_volume_A3": 17.0, "from_the_nearest_Si_site_A": 0.32, "Bader_charge_e": 1.58}, "emptiest_Si_site_before_it_was_emptied": {"neighbours_A": {"Co": [2.3, 2.3, 2.3, 2.3], "Si": [2.66, 2.66, 2.66, 2.66, 2.66, 2.66]}, "next_atom_beyond_those_A": 3.76, "Voronoi_volume_A3": 13.5}, "nearest_atom_to_that_site_now_A": 2.15, "Mg_to_that_A": 3.5, "host_atoms_well_off_their_sites": 1, "over_the_lowest_form_eV": {"r²SCAN": 0.71}}, {"form": "D", "Mg": {"neighbours_A": {"Co": [2.39, 2.43, 2.52, 2.55], "Si": [2.57, 2.7, 2.72, 2.78, 2.78, 3.0]}, "next_atom_beyond_those_A": 3.37, "Voronoi_volume_A3": 16.0, "from_the_nearest_Si_site_A": 0.37, "Bader_charge_e": 1.59}, "emptiest_Si_site_before_it_was_emptied": {"neighbours_A": {"Co": [2.3, 2.3, 2.3, 2.3], "Si": [2.66, 2.66, 2.66, 2.66, 2.66, 2.66]}, "next_atom_beyond_those_A": 3.76, "Voronoi_volume_A3": 13.5}, "nearest_atom_to_that_site_now_A": 2.15, "Mg_to_that_A": 3.43, "host_atoms_well_off_their_sites": 1, "over_the_lowest_form_eV": {"r²SCAN": 0.93}}, {"form": "E", "Mg": {"neighbours_A": {"Co": [2.39, 2.42, 2.52, 2.52], "Si": [2.55, 2.7, 2.7, 2.75, 2.75, 2.96]}, "next_atom_beyond_those_A": 3.48, "Voronoi_volume_A3": 15.5, "from_the_nearest_Si_site_A": 0.31, "Bader_charge_e": 1.59}, "emptiest_Si_site_before_it_was_emptied": {"neighbours_A": {"Co": [2.3, 2.3, 2.3, 2.3], "Si": [2.66, 2.66, 2.66, 2.66, 2.66, 2.66]}, "next_atom_beyond_those_A": 3.76, "Voronoi_volume_A3": 13.5}, "nearest_atom_to_that_site_now_A": 2.14, "Mg_to_that_A": 4.33, "host_atoms_well_off_their_sites": 1, "over_the_lowest_form_eV": {"r²SCAN": 1.04}}], "main_hops": [{"hop": 1, "between_forms": ["C", "A"], "atoms_that_move_A": [["Si", 2.87], ["Mg", 1.18]], "Mg_at_the_top": {"neighbours_A": {"Co": [2.35, 2.43, 2.44], "Si": [2.48, 2.63, 2.65, 2.66, 2.69, 2.77]}, "next_atom_beyond_those_A": 3.58, "Voronoi_volume_A3": 15.0, "Bader_charge_e": 1.58}, "top_over_its_two_ends_eV": {"r²SCAN": [1.06, 1.77]}, "top_over_the_lowest_form_eV": {"r²SCAN": 1.77}}, {"hop": 2, "between_forms": ["D", "E"], "atoms_that_move_A": [["Si", 2.66]], "Si_at_the_top": {"neighbours_A": {"Co": [2.28], "Si": [2.62, 2.63, 2.65, 2.71]}, "next_atom_beyond_those_A": 3.0, "Voronoi_volume_A3": 17.3, "Bader_charge_e": 0.06}, "top_over_its_two_ends_eV": {"r²SCAN": [0.93, 0.82]}, "top_over_the_lowest_form_eV": {"r²SCAN": 1.86}}], "lowest_route_in_any_direction": {"hops_in_a_repeat": 8, "repeat_A": 3.76, "highest_hop": 2, "migration_barrier_eV": {"r²SCAN": 1.86, "PBEsol": 1.85, "RPBE": 1.65}}}], "at_the_boundary": [{"defect": "Mg in place of Si, with one Si vacancy", "searched": {"PET-MAD": {"starts": 700, "forms": 288, "paths": 439}, "r²SCAN": {"forms": 31, "paths": 24, "further_tops_looked_at": 10}}, "forms": [{"form": "A", "Mg": {"height_A": 0.05, "neighbours_A": {"Co": [2.5, 2.73, 2.74, 2.75, 2.88, 2.88], "Si": [2.58, 2.59, 2.8, 2.83, 2.83, 2.86]}, "next_atom_beyond_those_A": 3.38, "Voronoi_volume_A3": 15.5, "from_the_nearest_Si_site_A": 1.09}, "emptiest_Si_site_before_it_was_emptied": {"height_A": 1.13, "neighbours_A": {"Co": [2.2, 2.22, 2.46, 2.47], "Si": [2.27, 2.46, 2.52, 2.63, 2.68, 2.71]}, "next_atom_beyond_those_A": 3.42, "Voronoi_volume_A3": 12.1}, "nearest_atom_to_that_site_now_A": 1.19, "Mg_to_that_A": 1.19, "over_the_lowest_form_eV": {"r²SCAN": 0.0}}, {"form": "B", "Mg": {"height_A": 0.11, "neighbours_A": {"Co": [2.45, 2.51, 2.54, 2.73], "Si": [2.63, 2.67, 2.69, 2.99]}, "next_atom_beyond_those_A": 3.14, "Voronoi_volume_A3": 17.4, "from_the_nearest_Si_site_A": 0.57, "moment_muB": -0.0}, "emptiest_Si_site_before_it_was_emptied": {"height_A": 1.13, "neighbours_A": {"Co": [2.21, 2.22, 2.53], "Si": [2.24, 2.51, 2.53, 2.62, 2.77, 2.78]}, "next_atom_beyond_those_A": 3.57, "Voronoi_volume_A3": 13.5}, "nearest_atom_to_that_site_now_A": 2.04, "Mg_to_that_A": 2.39, "over_the_lowest_form_eV": {"r²SCAN": 1.46}}, {"form": "C", "Mg": {"height_A": 0.75, "neighbours_A": {"Si": [2.53, 2.53, 2.68, 2.71, 2.73, 2.75, 2.85, 3.11], "Co": [2.68, 2.68, 2.74, 2.8, 3.2]}, "next_atom_beyond_those_A": 3.58, "Voronoi_volume_A3": 15.1, "from_the_nearest_Si_site_A": 2.07}, "emptiest_Si_site_before_it_was_emptied": {"height_A": 1.13, "neighbours_A": {"Co": [2.2, 2.22, 2.46, 2.47], "Si": [2.27, 2.46, 2.52, 2.63, 2.68, 2.71]}, "next_atom_beyond_those_A": 3.42, "Voronoi_volume_A3": 12.1}, "nearest_atom_to_that_site_now_A": 2.06, "Mg_to_that_A": 4.36, "over_the_lowest_form_eV": {"r²SCAN": 1.67}}, {"form": "D", "Mg": {"height_A": 0.05, "neighbours_A": {"Co": [2.49, 2.51, 2.54, 2.58], "Si": [2.6, 2.67, 2.72, 2.77, 2.86, 2.89]}, "next_atom_beyond_those_A": 3.58, "Voronoi_volume_A3": 16.3, "from_the_nearest_Si_site_A": 0.26, "moment_muB": -0.0}, "emptiest_Si_site_before_it_was_emptied": {"height_A": 0.04, "neighbours_A": {"Co": [2.28, 2.31, 2.34, 2.4], "Si": [2.57, 2.71, 2.73, 2.78, 2.81, 2.84]}, "next_atom_beyond_those_A": 3.5, "Voronoi_volume_A3": 14.8}, "nearest_atom_to_that_site_now_A": 2.36, "Mg_to_that_A": 3.76, "over_the_lowest_form_eV": {"r²SCAN": 1.79}}, {"form": "E", "Mg": {"height_A": 1.33, "neighbours_A": {"Co": [2.48, 2.48, 2.67, 2.98, 3.01], "Si": [2.67, 2.67, 2.89, 3.0, 3.07]}, "next_atom_beyond_those_A": 3.16, "Voronoi_volume_A3": 17.5, "from_the_nearest_Si_site_A": 0.57}, "emptiest_Si_site_before_it_was_emptied": {"height_A": 2.29, "neighbours_A": {"Co": [2.28, 2.29, 2.3, 2.64], "Si": [2.57, 2.6, 2.6, 2.68, 2.74, 2.75]}, "next_atom_beyond_those_A": 3.49, "Voronoi_volume_A3": 13.8}, "nearest_atom_to_that_site_now_A": 2.16, "Mg_to_that_A": 2.19, "over_the_lowest_form_eV": {"r²SCAN": 1.87}}, {"form": "F", "Mg": {"height_A": 0.07, "neighbours_A": {"Co": [2.48, 2.5, 2.55, 2.62], "Si": [2.58, 2.65, 2.81, 2.83, 2.83, 2.87]}, "next_atom_beyond_those_A": 3.6, "Voronoi_volume_A3": 16.5, "from_the_nearest_Si_site_A": 0.27, "moment_muB": -0.0}, "emptiest_Si_site_before_it_was_emptied": {"height_A": 1.49, "neighbours_A": {"Co": [2.26, 2.41, 2.42, 2.43], "Si": [2.49, 2.52, 2.6, 2.63, 2.83]}, "next_atom_beyond_those_A": 3.09, "Voronoi_volume_A3": 13.7}, "nearest_atom_to_that_site_now_A": 2.17, "Mg_to_that_A": 3.83, "over_the_lowest_form_eV": {"r²SCAN": 1.92}}, {"form": "G", "Mg": {"height_A": 2.14, "neighbours_A": {"Co": [2.46, 2.55, 2.64, 2.65], "Si": [2.59, 2.67, 2.71, 2.81, 2.89, 3.05]}, "next_atom_beyond_those_A": 3.6, "Voronoi_volume_A3": 16.9, "from_the_nearest_Si_site_A": 0.24}, "emptiest_Si_site_before_it_was_emptied": {"height_A": 1.49, "neighbours_A": {"Co": [2.26, 2.41, 2.42, 2.43], "Si": [2.49, 2.52, 2.6, 2.63, 2.83]}, "next_atom_beyond_those_A": 3.09, "Voronoi_volume_A3": 13.7}, "nearest_atom_to_that_site_now_A": 2.29, "Mg_to_that_A": 2.41, "over_the_lowest_form_eV": {"r²SCAN": 2.02}}, {"form": "H", "Mg": {"height_A": 1.31, "neighbours_A": {"Co": [2.49, 2.49, 2.63, 2.91, 3.0], "Si": [2.65, 2.66, 2.92, 3.01, 3.11]}, "next_atom_beyond_those_A": 3.17, "Voronoi_volume_A3": 17.5, "from_the_nearest_Si_site_A": 0.52}, "emptiest_Si_site_before_it_was_emptied": {"height_A": 2.29, "neighbours_A": {"Co": [2.28, 2.3, 2.32, 2.58], "Si": [2.57, 2.63, 2.63, 2.71, 2.71, 2.71]}, "next_atom_beyond_those_A": 3.45, "Voronoi_volume_A3": 13.8}, "nearest_atom_to_that_site_now_A": 2.18, "Mg_to_that_A": 2.29, "over_the_lowest_form_eV": {"r²SCAN": 2.05}}, {"form": "I", "Mg": {"height_A": 1.24, "neighbours_A": {"Co": [2.49, 2.49, 2.51, 2.71], "Si": [2.61, 2.64, 2.65, 2.65, 2.89]}, "next_atom_beyond_those_A": 3.14, "Voronoi_volume_A3": 15.1, "from_the_nearest_Si_site_A": 0.33}, "emptiest_Si_site_before_it_was_emptied": {"height_A": 1.38, "neighbours_A": {"Co": [2.3, 2.42, 2.45, 2.46], "Si": [2.54, 2.57, 2.6, 2.63, 2.86, 2.95]}, "next_atom_beyond_those_A": 3.6, "Voronoi_volume_A3": 14.2}, "nearest_atom_to_that_site_now_A": 2.27, "Mg_to_that_A": 3.74, "over_the_lowest_form_eV": {"r²SCAN": 2.31}}], "main_hops": [{"hop": 1, "between_forms": ["G", "H"], "atoms_that_move_A": [["Mg", 2.05]], "Mg_at_the_top": {"height_A": 1.69, "neighbours_A": {"Co": [2.36, 2.45], "Si": [2.67, 2.81, 2.9, 2.92]}, "next_atom_beyond_those_A": 3.03, "Voronoi_volume_A3": 18.3}, "top_over_its_two_ends_eV": {"r²SCAN": [0.24, 0.21]}, "top_over_the_lowest_form_eV": {"r²SCAN": 2.26}}, {"hop": 2, "between_forms": ["B", "C"], "atoms_that_move_A": [["Si", 2.37], ["Mg", 1.64]], "Mg_at_the_top": {"height_A": 0.3, "neighbours_A": {"Co": [2.55, 2.61, 2.89], "Si": [2.64, 2.72, 2.74, 2.82, 2.87, 3.0, 3.04, 3.19]}, "next_atom_beyond_those_A": 3.24, "Voronoi_volume_A3": 16.7}, "top_over_its_two_ends_eV": {"r²SCAN": [0.93, 0.73]}, "top_over_the_lowest_form_eV": {"r²SCAN": 2.39}}, {"hop": 3, "between_forms": ["H", "one that isn't listed"], "atoms_that_move_A": [["Si", 2.64]], "Si_at_the_top": {"height_A": 1.52, "neighbours_A": {"Co": [2.16, 2.19]}, "next_atom_beyond_those_A": 2.6, "Voronoi_volume_A3": 17.3}, "top_over_the_lowest_form_eV": {"r²SCAN": 2.84}}, {"hop": 4, "between_forms": ["E", "I"], "atoms_that_move_A": [["Si", 2.64]], "Si_at_the_top": {"height_A": 1.53, "neighbours_A": {"Co": [2.16, 2.21]}, "next_atom_beyond_those_A": 2.53, "Voronoi_volume_A3": 17.4}, "top_over_its_two_ends_eV": {"r²SCAN": [1.0, 0.56]}, "top_over_the_lowest_form_eV": {"r²SCAN": 2.87}}, {"hop": 5, "between_forms": ["one that isn't listed", "one that isn't listed"], "atoms_that_move_A": [["Si", 2.65]], "Si_at_the_top": {"height_A": 0.81, "neighbours_A": {"Co": [2.14, 2.16, 2.26]}, "next_atom_beyond_those_A": 2.7, "Voronoi_volume_A3": 17.1}, "top_over_the_lowest_form_eV": {"r²SCAN": 2.9}}, {"hop": 6, "between_forms": ["D", "F"], "atoms_that_move_A": [["Si", 2.54], ["Si", 2.44]], "Si_at_the_top": {"height_A": 1.46, "neighbours_A": {"Co": [2.19, 2.23, 2.66], "Si": [2.43]}, "next_atom_beyond_those_A": 2.89, "Voronoi_volume_A3": 16.7, "moment_muB": -0.01}, "top_over_its_two_ends_eV": {"r²SCAN": [1.17, 1.03]}, "top_over_the_lowest_form_eV": {"r²SCAN": 2.95}}], "lowest_route_along_[1-10]": {"hops_in_a_repeat": 19, "repeat_A": {"[1-10]": 7.52, "[33-2]": 0.0}, "highest_hop": 4, "migration_barrier_eV": {"r²SCAN": 2.87, "PBEsol": 2.79, "RPBE": 2.46}}, "lowest_route_along_[33-2]": {"hops_in_a_repeat": 13, "repeat_A": {"[1-10]": 1.88, "[33-2]": 6.23}, "highest_hop": 6, "migration_barrier_eV": {"r²SCAN": 2.95, "PBEsol": 2.94, "RPBE": 2.56}}}], "result": {"in the perfect crystal": {"migration_barrier_eV": {"r²SCAN": 1.86, "PBEsol": 1.85, "RPBE": 1.65}}, "along [1-10]": {"migration_barrier_eV": {"r²SCAN": 2.87, "PBEsol": 2.79, "RPBE": 2.46}}, "along [33-2]": {"migration_barrier_eV": {"r²SCAN": 2.95, "PBEsol": 2.94, "RPBE": 2.56}}, "segregation_energy_eV_negative_if_bound": {"r²SCAN": -2.88, "PBEsol": -2.63, "RPBE": -2.46}, "easiest_top_over_the_lowest_state_in_the_perfect_crystal_eV": {"r²SCAN": -0.01, "PBEsol": 0.16, "RPBE": -0.01}, "easiest_direction_less_the_perfect_crystal_eV": {"r²SCAN": 1.0, "PBEsol": 0.94, "RPBE": 0.81}, "agreement": "The methods agree on the sign. In r²SCAN, PBEsol and RPBE the migration barrier is higher along the boundary. They span 0.19 eV, or 19% of the largest.", "with_the_segregation_energy_counted": {"about": "That difference plus the segregation energy is the change in the activation energy of the flux that this defect carries, while it's dilute and in equilibrium with the perfect crystal. A strongly bound one soon fills its sites, and then gains less. Another defect may carry more.", "easiest_direction_less_the_perfect_crystal_eV": {"r²SCAN": -1.87, "PBEsol": -1.69, "RPBE": -1.65}, "agreement": "The methods agree on the sign. In r²SCAN, PBEsol and RPBE that flux has a lower activation energy along the boundary. They span 0.22 eV, or 12% of the largest."}, "log10_rates": {"about": "The common logarithm of (kT/h) exp(−E/kT), per second, with that migration barrier as E. The prefactor is assumed, and entropies and correlation are left out, so it may be off by a few powers of ten. It's for a defect that is already there.", "at_100_C": {"easiest direction": {"r²SCAN": -25.9, "PBEsol": -24.8, "RPBE": -20.3, "spread": 5.6}, "perfect crystal": {"r²SCAN": -12.2, "PBEsol": -12.1, "RPBE": -9.4, "spread": 2.8}}, "at_400_C": {"easiest direction": {"r²SCAN": -8.3, "PBEsol": -7.7, "RPBE": -5.3, "spread": 3.0}, "perfect crystal": {"r²SCAN": -0.8, "PBEsol": -0.7, "RPBE": 0.8, "spread": 1.6}}}}, "structures": {"of": "Mg in place of Si, with one Si vacancy, at the boundary, relaxed in r²SCAN", "cell_A": [[9.3966, 6.233, 0.0], [-5.638, 6.233, 0.0], [0.0, 0.0, 24.167]], "boundary_at_z_A": 12.08, "symbols": "Co Co Co Co Co Co Si Si Si Si Si Si Si Si Si Si Si Si Si Si Si Si Si Si Si Si Co Co Co Co Co Co Co Co Co Co Co Co Co Co Co Co Co Co Co Co Co Co Co Co Co Co Co Co Co Co Co Co Co Co Co Co Co Co Co Co Co Co Co Co Co Co Co Co Co Co Co Co Co Co Si Si Si Si Si Si Si Si Si Si Si Si Si Si Si Si Si Si Si Si Si Si Si Si Si Si Si Si Si Si Si Si Si Si Si Si Si Si Si Si Si Si Si Si Si Si Si Si Si Si Si Si Si Si Si Si Si Si Si Si Si Si Si Si Si Si Si Si Si Si Si Si Si Si Si Si Si Si Si Si Si Si Si Si Si Si Si Si Si Si Si Si Si Si Si Si Si Si Mg", "lowest_form_A": [[7.51, 2.23, 22.85], [1.81, 0.6, 24.09], [5.7, 0.65, 24.14], [9.39, 8.46, 22.85], [3.69, 6.83, 24.09], [7.58, 6.89, 24.14], [5.77, 3.02, 0.04], [1.75, 3.0, 0.04], [3.74, 4.72, 1.1], [7.53, 4.78, 1.14], [3.75, 0.21, 1.38], [7.53, 0.15, 1.49], [1.9, 6.19, 22.57], [3.75, 0.09, 22.69], [7.52, 4.69, 23.04], [3.75, 4.53, 23.04], [7.65, 9.26, 0.04], [3.63, 9.23, 0.04], [5.62, 10.95, 1.1], [9.41, 11.02, 1.14], [5.63, 6.44, 1.38], [9.41, 6.39, 1.49], [3.78, 12.42, 22.57], [5.63, 6.33, 22.69], [9.4, 10.92, 23.04], [5.63, 10.76, 23.04], [5.64, 4.11, 2.04], [1.87, 4.04, 2.06], [3.76, 1.2, 3.46], [7.51, 1.21, 3.49], [3.75, 4.62, 5.27], [7.52, 4.63, 5.29], [1.88, 1.74, 6.75], [5.62, 1.75, 6.78], [5.63, 5.16, 8.52], [1.87, 5.16, 8.54], [7.52, 2.31, 9.99], [3.72, 2.31, 10.05], [1.88, 4.03, 10.83], [7.56, 5.6, 12.01], [3.72, 5.65, 12.06], [3.71, 2.18, 14.07], [7.51, 2.2, 14.14], [5.64, 5.03, 15.52], [1.87, 5.05, 15.56], [5.62, 1.62, 17.32], [1.88, 1.62, 17.34], [7.52, 4.5, 18.79], [3.76, 4.49, 18.84], [3.76, 1.06, 20.58], [7.51, 1.07, 20.58], [1.85, 3.91, 22.08], [5.66, 3.96, 22.09], [7.52, 10.34, 2.04], [3.75, 10.28, 2.06], [5.64, 7.44, 3.46], [9.4, 7.44, 3.49], [5.64, 10.86, 5.28], [9.39, 10.86, 5.28], [3.76, 7.97, 6.73], [7.53, 7.98, 6.79], [7.51, 11.4, 8.54], [3.79, 11.4, 8.56], [9.43, 8.57, 10.05], [5.62, 8.45, 9.99], [3.74, 10.16, 10.76], [9.46, 11.92, 12.02], [5.58, 11.58, 12.03], [5.66, 8.31, 14.13], [9.44, 8.46, 14.08], [7.5, 11.28, 15.5], [3.78, 11.27, 15.53], [7.54, 7.86, 17.3], [3.76, 7.85, 17.34], [9.39, 10.74, 18.79], [5.64, 10.72, 18.84], [5.64, 7.29, 20.58], [9.4, 7.3, 20.58], [3.73, 10.14, 22.08], [7.54, 10.19, 22.09], [5.63, 1.8, 2.3], [1.88, 1.76, 2.3], [3.77, 3.49, 3.29], [7.51, 3.49, 3.3], [1.87, 5.18, 4.06], [5.64, 5.19, 4.07], [1.88, 0.64, 4.75], [5.63, 0.65, 4.76], [3.76, 2.31, 5.56], [7.5, 2.32, 5.57], [1.88, 4.04, 6.47], [5.63, 4.05, 6.46], [3.74, 5.72, 7.27], [7.54, 5.72, 7.29], [7.51, 1.18, 7.96], [3.74, 1.19, 8.02], [1.88, 2.82, 8.76], [5.6, 2.88, 8.76], [7.46, 4.62, 9.71], [3.82, 4.59, 9.71], [7.48, 0.05, 10.51], [5.65, 6.13, 10.62], [5.62, 1.7, 10.95], [3.78, 3.34, 12.09], [7.59, 3.23, 12.11], [5.62, 1.54, 13.19], [0.08, -0.11, 13.51], [5.65, 6.02, 13.45], [1.86, 6.11, 13.56], [3.74, 4.47, 14.36], [7.54, 4.51, 14.33], [5.6, 2.76, 15.34], [1.88, 2.75, 15.32], [7.51, 1.06, 16.13], [3.73, 1.06, 16.08], [7.53, 5.6, 16.78], [3.76, 5.59, 16.82], [5.63, 3.93, 17.62], [1.88, 3.92, 17.61], [7.51, 2.19, 18.5], [3.76, 2.19, 18.52], [5.64, 0.51, 19.32], [1.87, 0.51, 19.33], [1.87, 5.05, 20.02], [5.65, 5.05, 20.03], [7.51, 3.39, 20.75], [3.76, 3.35, 20.82], [1.95, 1.62, 21.76], [5.56, 1.65, 21.78], [7.52, 8.03, 2.3], [3.76, 8.0, 2.3], [5.65, 9.72, 3.29], [9.39, 9.72, 3.3], [3.76, 11.42, 4.06], [7.52, 11.42, 4.07], [3.76, 6.87, 4.73], [7.52, 6.88, 4.76], [5.65, 8.54, 5.56], [9.4, 8.55, 5.57], [3.76, 10.29, 6.46], [7.52, 10.28, 6.47], [5.64, 11.96, 7.28], [9.39, 11.96, 7.28], [9.42, 7.41, 8.02], [5.64, 7.4, 7.95], [3.77, 9.07, 8.68], [7.54, 9.11, 8.77], [9.31, 10.87, 9.75], [5.73, 10.79, 9.75], [9.52, 6.28, 10.6], [7.44, 12.43, 10.65], [3.75, 7.77, 10.94], [7.54, 7.86, 10.94], [5.58, 9.33, 12.11], [9.38, 9.6, 12.09], [7.56, 7.72, 13.18], [3.75, 7.72, 13.23], [7.44, 12.32, 13.41], [5.64, 10.65, 14.31], [9.38, 10.75, 14.33], [7.54, 9.0, 15.32], [3.78, 8.99, 15.36], [9.43, 7.3, 16.07], [5.64, 7.27, 16.15], [9.38, 11.84, 16.78], [5.65, 11.83, 16.8], [7.51, 10.16, 17.6], [3.77, 10.16, 17.62], [9.4, 8.42, 18.5], [5.65, 8.42, 18.51], [7.53, 6.75, 19.31], [3.75, 6.74, 19.33], [3.75, 11.29, 20.03], [7.52, 11.29, 20.03], [9.39, 9.62, 20.75], [5.64, 9.59, 20.81], [3.83, 7.86, 21.76], [7.44, 7.88, 21.78], [1.87, 1.6, 12.14]], "top_of_the_easiest_route_A": [[7.51, 2.23, 22.85], [1.81, 0.6, 24.09], [5.7, 0.65, 24.14], [9.39, 8.46, 22.85], [3.69, 6.83, 24.09], [7.58, 6.89, 24.14], [5.77, 3.02, 0.04], [1.75, 3.0, 0.04], [3.74, 4.72, 1.1], [7.53, 4.78, 1.14], [3.75, 0.21, 1.38], [7.53, 0.15, 1.49], [1.9, 6.19, 22.57], [3.75, 0.09, 22.69], [7.52, 4.69, 23.04], [3.75, 4.53, 23.04], [7.65, 9.26, 0.04], [3.63, 9.23, 0.04], [5.62, 10.95, 1.1], [9.41, 11.02, 1.14], [5.63, 6.44, 1.38], [9.41, 6.39, 1.49], [3.78, 12.42, 22.57], [5.63, 6.33, 22.69], [9.4, 10.92, 23.04], [5.63, 10.76, 23.04], [5.64, 4.11, 2.03], [1.87, 4.05, 2.05], [3.76, 1.22, 3.44], [7.51, 1.22, 3.48], [3.76, 4.65, 5.24], [7.51, 4.65, 5.24], [1.87, 1.77, 6.71], [5.63, 1.79, 6.76], [5.66, 5.23, 8.47], [1.89, 5.19, 8.47], [7.52, 2.38, 9.98], [3.7, 2.37, 9.98], [1.9, 4.07, 10.79], [7.64, 5.71, 12.03], [3.89, 5.62, 11.9], [3.76, 2.26, 14.18], [7.49, 2.25, 14.12], [5.65, 5.07, 15.54], [1.82, 4.94, 15.71], [5.64, 1.65, 17.35], [1.9, 1.53, 17.37], [7.53, 4.49, 18.81], [3.76, 4.48, 18.86], [3.77, 1.05, 20.6], [7.52, 1.07, 20.59], [1.85, 3.9, 22.09], [5.66, 3.96, 22.1], [7.52, 10.34, 2.03], [3.75, 10.28, 2.05], [5.64, 7.45, 3.45], [9.39, 7.46, 3.48], [5.62, 10.88, 5.23], [9.39, 10.89, 5.25], [3.75, 8.0, 6.72], [7.52, 8.02, 6.76], [7.47, 11.46, 8.43], [3.74, 11.44, 8.49], [9.43, 8.64, 9.98], [5.62, 8.59, 10.0], [3.72, 10.24, 10.74], [9.34, 11.93, 11.65], [5.37, 11.95, 11.94], [5.61, 8.37, 14.12], [9.39, 8.62, 14.19], [7.64, 11.17, 15.59], [3.81, 11.29, 15.55], [7.52, 7.82, 17.36], [3.74, 7.83, 17.32], [9.4, 10.7, 18.85], [5.64, 10.7, 18.85], [5.64, 7.29, 20.59], [9.4, 7.29, 20.6], [3.73, 10.14, 22.08], [7.54, 10.19, 22.1], [5.64, 1.8, 2.28], [1.88, 1.77, 2.28], [3.77, 3.5, 3.27], [7.5, 3.5, 3.28], [1.88, 5.21, 4.04], [5.64, 5.21, 4.04], [1.88, 0.66, 4.72], [5.63, 0.68, 4.74], [3.76, 2.34, 5.54], [7.51, 2.35, 5.55], [1.88, 4.08, 6.41], [5.64, 4.08, 6.43], [3.76, 5.76, 7.23], [7.53, 5.77, 7.23], [7.51, 1.22, 7.94], [3.74, 1.23, 7.96], [1.87, 2.9, 8.66], [5.62, 2.94, 8.74], [7.44, 4.66, 9.67], [3.85, 4.66, 9.67], [7.48, 0.1, 10.42], [5.7, 6.23, 10.56], [1.87, 1.63, 10.97], [5.6, 1.74, 10.95], [3.7, 3.26, 12.14], [7.62, 3.26, 12.11], [5.55, 1.44, 13.22], [1.92, 1.49, 13.28], [5.66, 6.06, 13.44], [3.77, 4.49, 14.44], [7.53, 4.52, 14.35], [5.64, 2.77, 15.37], [1.91, 2.72, 15.43], [7.5, 1.03, 16.08], [3.78, 1.02, 16.1], [7.54, 5.59, 16.8], [3.73, 5.57, 16.83], [5.64, 3.94, 17.64], [1.89, 3.84, 17.72], [7.52, 2.19, 18.51], [3.77, 2.17, 18.53], [5.65, 0.5, 19.33], [1.88, 0.48, 19.37], [1.88, 5.05, 20.05], [5.65, 5.05, 20.04], [7.51, 3.38, 20.76], [3.77, 3.34, 20.83], [1.96, 1.62, 21.77], [5.56, 1.64, 21.79], [7.51, 8.04, 2.28], [3.76, 8.0, 2.29], [5.64, 9.73, 3.27], [9.38, 9.73, 3.28], [3.75, 11.44, 4.03], [7.51, 11.45, 4.04], [3.76, 6.9, 4.72], [7.51, 6.91, 4.74], [5.64, 8.57, 5.54], [9.38, 8.58, 5.54], [3.75, 10.31, 6.42], [7.5, 10.31, 6.41], [5.6, 12.0, 7.22], [9.4, 12.0, 7.23], [9.4, 7.46, 7.95], [5.63, 7.47, 7.96], [3.76, 9.12, 8.66], [7.5, 9.18, 8.73], [9.31, 10.89, 9.58], [5.69, 10.89, 9.68], [9.35, 6.35, 10.45], [7.44, 12.47, 10.52], [3.76, 7.82, 10.93], [7.53, 8.02, 10.96], [5.44, 9.51, 12.13], [9.52, 9.57, 12.11], [7.54, 7.82, 13.2], [3.71, 7.69, 13.22], [8.51, 11.34, 13.62], [3.77, 12.43, 13.62], [5.72, 10.72, 14.34], [7.44, 8.93, 15.41], [3.75, 9.01, 15.35], [9.41, 7.3, 16.13], [5.63, 7.29, 16.15], [9.41, 11.88, 16.9], [5.71, 11.77, 16.8], [7.52, 10.12, 17.68], [3.77, 10.14, 17.62], [9.41, 8.39, 18.53], [5.63, 8.4, 18.52], [7.52, 6.73, 19.35], [3.75, 6.73, 19.33], [3.76, 11.27, 20.04], [7.52, 11.28, 20.05], [9.39, 9.6, 20.78], [5.64, 9.57, 20.83], [3.83, 7.85, 21.77], [7.44, 7.88, 21.79], [1.8, 5.82, 13.34]]}, "run_times": ["search for forms and paths on the learned potential PET-MAD, 3 runs (95 to 179 atoms): 26 to 12,040 s each on 16 vCPUs (AMD EPYC, AMD EPYC 9755).", "r²SCAN relaxations of forms, paths and saddles in the DFT code, 32 runs (95 to 179 atoms): 12 to 167 s each on one H100.", "force constants on the learned potential PET-MAD, from which DFT's optimiser starts, 29 runs (95 to 179 atoms): 41 to 320 s each on 8 vCPUs (AMD EPYC, AMD EPYC 9755, Intel Xeon).", "r²SCAN relaxations of forms, paths and saddles in the DFT code, 7 runs (95 to 179 atoms): 101 to 1,049 s each on 8 vCPUs (AMD EPYC 9755).", "search for forms and paths on the learned potential PET-MAD, 17 runs (95 to 179 atoms): 2 to 1,452 s each on 8 vCPUs (AMD EPYC, AMD EPYC 9755, Intel Xeon).", "r²SCAN single point, with a search for lower electronic states, in the DFT code, 16 runs (179 to 180 atoms): 57 to 118 s each on one H100.", "PBEsol stresses of the perfect crystal, for its lattice, in the DFT code (3 atoms): 6 s on 16 vCPUs (AMD EPYC).", "PBEsol single point, with a search for lower electronic states, in the DFT code, 6 runs (179 to 180 atoms): 23 to 32 s each on one H100.", "RPBE stresses of the perfect crystal, for its lattice, in the DFT code (3 atoms): 6 s on 16 vCPUs (AMD EPYC).", "RPBE single point, with a search for lower electronic states, in the DFT code, 5 runs (179 atoms): 24 to 30 s each on one H100.", "RPBE single point, with a search for lower electronic states, in the DFT code (180 atoms): 26 s on one H200.", "r²SCAN single point, with a search for lower electronic states, in the DFT code, 8 runs (95 to 96 atoms): 340 to 922 s each on 8 vCPUs (AMD EPYC, AMD EPYC 9755).", "PBEsol single point, with a search for lower electronic states, in the DFT code, 4 runs (95 to 96 atoms): 149 to 322 s each on 8 vCPUs (AMD EPYC, AMD EPYC 9755).", "RPBE single point, with a search for lower electronic states, in the DFT code, 4 runs (95 to 96 atoms): 137 to 279 s each on 8 vCPUs (AMD EPYC, AMD EPYC 9755)."]}